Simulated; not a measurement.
{"material": "A free film of tetragonal (P4₂/nmc) ZrO2 with (100) faces, 10 layers of cations thick, at its crystal's own lattice, bare", "series": ["A free film of tetragonal (P4₂/nmc) ZrO2 with (100) faces, at its crystal's own lattice, bare. What changes is the thickness.", "A free film of a compound in the phase tetragonal (P4₂/nmc) with (100) faces, 10 layers of cations thick, at its crystal's own lattice, bare. What changes is the compound.", "A free film of ZrO2 with faces that come from the fluorite cube's {110}, 10 layers of cations thick, at its crystal's own lattice, bare. What changes is the phase and its face."], "method": "Plane-wave PAW DFT in VASP 6.6.1, with static nuclei and a 600 eV cutoff, on a neutral periodic film of Zr20O40 with 14 Å of vacuum and a dipole correction. It was cut from the crystal's r²SCAN+rVV10 structure (indexed on a cell of 3.595, 3.595 and 5.204 Å at 90.0°, 90.0° and 90.0°), with a face of 5.204 × 7.189 Å at 90.0°. Energies are on a 2×1 k-mesh that is shifted off Γ. Levels are on a 2×2 one with Γ, which can miss a band's edge, and so are HSE06's energies, as differences from r²SCAN+rVV10's. One-shot HSE06 is HSE06's energy and levels on r²SCAN+rVV10's orbitals, without self-consistency. There is no vibrational energy, substrate or electrode. The learned potential PET-MAD, with an electrostatic term of ours, relaxed 209 arrangements of a face on 1 cut between the layers of cations, with the inside held, and then 22 whole films. It also relaxed 6 starts made from the forms that like films take at another thickness or strain, in a smaller cell or in a like compound. With steps from PET-MAD, r²SCAN+rVV10 relaxed 4 structures, and this is the lowest that keeps the phase. The others ended -1.09, -1.09 and -1.09 eV from it. One that only DFT keeps may have little or no barrier against leaving its phase. No larger cell was searched, and no other phase unless this film or a like one fell into it. Every atom was free, with no symmetry. The other functionals' values are single points on that structure and on its crystal's. By our own marks, a film keeps its phase if at most a twentieth of its middle layers' bonds break, as few are new, and as vectors they lie within 0.3 Å of the crystal's on average, and keep 40% of the differences between their lengths. A bond that moves by over 1.2 Å counts as broken.", "known_errors": ["r²SCAN+rVV10's bare surface energies, as means over Wulff shapes, against 17 measured on oxides, nearly all by calorimetry on powders: 28% off on average (our mark is 25%), and 7 are too large in size; the changes between them are 79% off (mark 50%), and 37 of 49 go the right way. This missed our marks. The measurements disagree too: monoclinic ZrO2 has 3.45 J/m² by its heat of solution (Radha et al., 2009), and 1.93 by that of adsorbing water (Drazin and Castro, 2015).", "r²SCAN+rVV10's shifts of the outer atoms, against 18 from diffraction on TiO2, Al2O3, MgO and ZnO: 64% off on average (our mark is 40%), and 12 are too large in size; 16 of 18 have the right sign. This missed our marks.", "The crystals' ionisation energies in HSE06, one-shot or self-consistent, against 9 from photoemission on oxides and GaN: 7% off on average (our mark is 10%), and 3 are too large in size; the changes between them are 71% off (mark 50%), and 24 of 27 go the right way. This missed our marks.", "A search with twice the effort, from another seed, found a lower form, by over 0.02 J/m², in 0 of 40 bare films that keep their phase. The largest gain was 0.00 J/m², or 0% of their mean surface energy.", "The records give the forms so found, but a film with no such start may have missed as much.", "In PBEsol, Quantum ESPRESSO's energies for each area differ from VASP's by 1.1% on average, in 82 of our bare films.", "On average over the 319 of our bare ZrO2 films that had both, one-shot HSE06 differs from self-consistent HSE06 by 0.2% in the energy for each area, +0.05 eV (+0.6%) in the ionisation energy and +0.12 eV (+2.4%) in the gap."], "doubts": ["Some of these results are doubtful; see the notes after them."], "thickness_at_the_crystal's_density_nm": 1.8, "r²SCAN+rVV10_phase": "Of the 96 bonds that its middle has as cut, it has broken 2, and it has made 0 new. As vectors they lie 0.14 Å from the crystal's, and have 94% of the differences between their lengths. The coordination there is 6.7. So it keeps its phase. It is only metastable, as another film that was found lies 1.09 eV a cell (55 meV per cation) lower in r²SCAN+rVV10, at the same lattice. Of the 96 bonds that that one's middle has as cut, it has broken 12, and it has made 0 new. As vectors they lie 0.32 Å from the crystal's, and have 123% of the differences between their lengths. The coordination there is 6.4. So it has left its phase, as it was cut. Of the compound's crystals that we calculated, each turned and strained to fit, the nearest to its middle is tetragonal (P4₂/nmc), with the atoms a root-mean-square 0.19 Å off, and the next is cubic P-43m (the rhombohedral R3m phase before any strain), at 0.28 Å. That is no close fit.", "energies": {"about": "The film's energy over that of its crystal, for the area of its two faces, so it's their mean.", "surface_energy_J_per_m2": {"r²SCAN+rVV10": 1.857, "r²SCAN": 1.612, "PBEsol": 1.524, "LDA": 1.794, "one-shot HSE06": 1.521, "spread_as_percent_of_the_main_value": 18}, "the_compound's_usual_phase": "monoclinic (P2₁/c)", "the_film's_energy_over_that_phase's_crystal_meV_per_cation": {"r²SCAN+rVV10": 494.6, "r²SCAN": 456.3, "PBEsol": 434.6, "LDA": 473.7, "one-shot HSE06": 451.9}, "its_own_crystal's_part_of_that_meV_per_cation": {"r²SCAN+rVV10": 60.9, "r²SCAN": 79.8, "PBEsol": 78.7, "LDA": 54.7, "one-shot HSE06": 96.6}}, "r²SCAN+rVV10_stress": {"about": "The film's stress beyond its crystal's, as the mean of its two faces. It's positive where a face would shrink, and x is along the cell's first axis.", "surface_stress_N_per_m": {"xx": 1.42, "yy": 8.45, "xy": 0.11}}, "levels_eV": {"the_top's_vacuum_over_the_bottom's": {"r²SCAN+rVV10": 0.0, "r²SCAN": 0.0, "PBEsol": 0.0, "LDA": 0.0}, "about_the_edges": "Against the vacuum beside each face. The film's own edges are its last filled and first empty levels, wherever in the film they lie. The crystal's edges are those of the bulk, placed by the mean potential at the middle layers' cations, so they leave out surface states and confinement.", "the_film's_own_edges": {"r²SCAN+rVV10": {"top": {"ionisation_energy": 6.17, "electron_affinity": 2.6}, "bottom": {"ionisation_energy": 6.17, "electron_affinity": 2.6}, "gap": 3.57}, "one-shot HSE06": {"top": {"ionisation_energy": 6.92, "electron_affinity": 2.14}, "bottom": {"ionisation_energy": 6.92, "electron_affinity": 2.15}, "gap": 4.77}}, "the_crystal's_edges": {"r²SCAN+rVV10": {"top": {"ionisation_energy": 7.0, "electron_affinity": 2.42}, "bottom": {"ionisation_energy": 7.0, "electron_affinity": 2.42}, "gap": 4.58}, "one-shot HSE06": {"top": {"ionisation_energy": 7.72, "electron_affinity": 1.93}, "bottom": {"ionisation_energy": 7.72, "electron_affinity": 1.94}, "gap": 5.79}}}, "r²SCAN+rVV10_structure": {"about": "Coordinations are Hoppe's effective ones, with their weighted bond lengths. An anion's charge is Bader's, with its hydrogens'. A face's anions are those down to 1.2 Å under its outer layer of cations.", "space_group_within_0.05_A": "P-1", "its_cut_leaves_two_like_faces": true, "the_crystal": {"coordination": 6.7, "bond_A": 2.156, "bader_charge_e": 2.69, "anions": ["8 O on 4 cations at 2.23 Å, -1.34 e"]}, "layers_of_cations_from_the_top": {"coordination": [5.6, 6.3, 7.1, 6.7, 6.8, 6.8, 6.7, 7.1, 6.3, 5.6], "bond_A": [2.136, 2.141, 2.18, 2.16, 2.164, 2.164, 2.16, 2.18, 2.141, 2.135], "bader_charge_e": [2.62, 2.66, 2.69, 2.69, 2.69, 2.69, 2.69, 2.69, 2.66, 2.62]}, "spacings_between_them_A": [1.506, 1.966, 1.748, 1.824, 1.785, 1.825, 1.748, 1.966, 1.507], "their_changes_from_the_crystal's_percent": [-16.2, 9.4, -2.7, 1.5, -0.7, 1.5, -2.7, 9.4, -16.2], "each_face's_anions_and_any_foreign_ones_inside": {"top": ["1 O on 2 cations at 2.06 Å, -1.26 e", "3 O on 3 cations at 2.17 Å, -1.31 e"], "bottom": ["1 O on 2 cations at 2.06 Å, -1.26 e", "3 O on 3 cations at 2.17 Å, -1.31 e"]}, "cell_A": [[5.204, 0.0, 0.0], [0.0, 7.189, 0.0], [0.0, 0.0, 31.3]], "fractional_positions": {"O": "0.8904 0.9943 0.7763; 0.3006 0.4863 0.7652; 0.8316 0.5030 0.7582; 0.3320 0.0033 0.7536; 0.7979 0.2205 0.7047; 0.7984 0.7786 0.7038; 0.2983 0.7267 0.7002; 0.2961 0.2696 0.6981; 0.6974 0.4964 0.6491; 0.2141 0.9960 0.6485; 0.7234 0.0026 0.6391; 0.1828 0.5013 0.6346; 0.2946 0.2386 0.5880; 0.7940 0.7338 0.5866; 0.2930 0.7595 0.5856; 0.7934 0.2662 0.5856; 0.2026 0.4965 0.5307; 0.7043 0.9956 0.5294; 0.6988 0.5047 0.5280; 0.2005 0.0032 0.5268; 0.2980 0.7468 0.4733; 0.7997 0.2450 0.4721; 0.7943 0.7543 0.4707; 0.2958 0.2536 0.4694; 0.2051 0.9906 0.4145; 0.7045 0.4834 0.4145; 0.7040 0.0161 0.4134; 0.2035 0.5114 0.4121; 0.3145 0.2485 0.3654; 0.7740 0.7469 0.3610; 0.2832 0.7541 0.3516; 0.7998 0.2537 0.3510; 0.2010 0.4803 0.3021; 0.1982 0.0233 0.2998; 0.6983 0.9708 0.2964; 0.6992 0.5294 0.2953; 0.1645 0.7461 0.2465; 0.6643 0.2464 0.2419; 0.1952 0.2651 0.2348; 0.6060 0.7558 0.2237", "Zr": "0.0552 0.7599 0.7539; 0.0646 0.2387 0.7533; 0.5498 0.4975 0.7142; 0.5021 0.9986 0.6968; 0.9995 0.7459 0.6428; 0.0003 0.2526 0.6426; 0.5002 0.4987 0.5890; 0.5012 0.9990 0.5847; 0.0013 0.7469 0.5289; 0.9971 0.2521 0.5283; 0.5013 0.4980 0.4718; 0.4971 0.0032 0.4712; 0.9972 0.7510 0.4153; 0.9977 0.2513 0.4111; 0.4975 0.4973 0.3575; 0.4980 0.0040 0.3572; 0.9950 0.7513 0.3033; 0.9467 0.2526 0.2858; 0.4314 0.5109 0.2467; 0.4417 0.9895 0.2461"}}, "notes_on_the_results": {"doubts": ["Any faces with which it leaves its phase are passed over, so its faces needn't be those that it has at other thicknesses.", "No barrier towards the lower film was calculated, so this one may only rest on a shoulder on the way there."]}, "run_times": ["a crystal's r²SCAN+rVV10 relaxation in VASP, with steps from PET-MAD, 10 runs (12 to 24 atoms): 274 to 1,537 s each on 16 vCPUs (AMD EPYC, Intel Xeon).", "a search of the faces with the learned potential PET-MAD, 2 runs (60 atoms): 218 to 331 s each on 16 vCPUs (AMD EPYC, Intel Xeon).", "a film's r²SCAN+rVV10 relaxation in VASP, with steps from PET-MAD, 6 runs (60 atoms): 783 to 2,246 s each on 16 vCPUs (AMD EPYC, Intel Xeon).", "relaxations with the learned potential PET-MAD (60 atoms): 63 s on 8 vCPUs (AMD EPYC).", "a film's single points in VASP, in r²SCAN+rVV10, r²SCAN, PBEsol and the LDA, with Bader's charges by critic2 (60 atoms): 758 s on 16 vCPUs (Intel Xeon).", "a film's one-shot HSE06 single point in VASP, after one in r²SCAN+rVV10 (60 atoms): 1,462 s on 16 vCPUs (AMD EPYC).", "a crystal's single points in VASP, in r²SCAN+rVV10, r²SCAN, PBEsol and the LDA, with Bader's charges by critic2 (12 atoms): 193 s on 8 vCPUs (AMD EPYC).", "a crystal's one-shot HSE06 single point in VASP, after one in r²SCAN+rVV10, 3 runs (12 atoms): 183 to 250 s each on 8 vCPUs (AMD EPYC).", "a crystal's single points in VASP, in r²SCAN+rVV10, r²SCAN, PBEsol and the LDA, with Bader's charges by critic2, 2 runs (12 atoms): 155 to 179 s each on 16 vCPUs (AMD EPYC).", "a crystal's r²SCAN+rVV10 relaxation in VASP, with steps from PET-MAD, 2 runs (12 atoms): 330 to 446 s each on 8 vCPUs (Intel Xeon)."]}